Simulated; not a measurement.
{"formula": "V3Ni", "space_group": "Pm-3n", "property": "a calculation that gave no result", "of": {"calculation": "magnetocrystalline anisotropy", "settings": {"functional": "r2SCAN", "self-consistent": false}}, "method": {"name": "magnetocrystalline anisotropy, for the crystal as relaxed in r²SCAN", "program": "dft"}, "caution": "The crystal's structure or ground state is in some doubt; see the notes after the results.", "structure": {"cell": {"a": 4.641}, "sites": [["V", "6c", 0.25, 0, 0.5], ["Ni", "2a", 0, 0, 0]], "relaxed_in": "r²SCAN", "starting_structure": "a calculated one from the Materials Project"}, "ground_state": {"method": "r²SCAN", "program": "dft", "energy_above_hull_meV_per_atom": 0, "magnetic_order": "antiferromagnetic"}, "notes_on_the_results": {"notes": ["The anisotropy is not settled, since the spins' response to spin–orbit coupling comes out unstable. An unstable response may be the method's fault, or the calculated collinear order may be no minimum.", "The remaining notes are on the crystal's structure and ground state.", "DFT often gives a metal weak moments that the real one lacks, so this one's may not be real."]}, "run_times": {"this_calculation": ["r²SCAN single point with force-theorem magnetic anisotropy, stopped by an error, 3 runs (8 atoms, 384 k-points, spin-polarised): 41 to 77 s each on 16 vCPUs, summing to 2.9 min."]}}